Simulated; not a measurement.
{"formula": "Ca2ScZrSb4", "space_group": "P2/m", "property": "Mössbauer parameters", "of": {"nucleus": "121Sb"}, "method": {"name": "r²SCAN+rVV10", "program": "dft", "known_error": "In our tests its isomer shifts missed 16 measured ones by 0.5 mm/s on average, and its quadrupole couplings missed 83 measured ones of various elements, three of them Sb's, by 10% in the median."}, "notes": ["The parameters are for atoms at rest. Velocities are for the γ ray of 37.13 keV. The coupling is eQVzz, for the ground level's tabulated quadrupole moment Q of −543 mb (Stone, IAEA, INDC(NDS)-0833, 2021). A site's number counts its element's sites in the structure's order.", "The isomer shift is against InSb, from the density at the nucleus by a straight line that is fitted to the measured shifts of 16 sites. In our tests that line put InSb itself at +0.47 mm/s, and not at zero. How well it ranks similar crystals hasn't been tested.", "Spin–orbit coupling is left out, which can move the gradients at and beside Sb. In our tests it moved some heavy elements' by next to nothing, and Bi's in Bi₂Se₃ by over half."], "structure": {"cell": {"a": 7.326, "b": 4.226, "c": 7.668, "beta": 108.51}, "sites": [["Ca", "1a", 0, 0, 0], ["Ca", "1e", 0.5, 0.5, 0], ["Sc", "1f", 0, 0.5, 0.5], ["Zr", "1g", 0.5, 0, 0.5], ["Sb", "2m", 0.2429, 0, 0.7254], ["Sb", "2n", 0.2588, 0.5, 0.2743]], "relaxed_in": "r²SCAN+rVV10", "starting_structure": "a calculated one from the Alexandria database"}, "values": {"sites": {"Sb1": {"isomer_shift_mm_per_s": 0.93, "quadrupole_coupling_mm_per_s": 1.26, "Vzz_1e21_V_per_m2": -2.87, "asymmetry": 0.17, "Vzz_axis": "at 61° to its shortest bond (to Zr)"}, "Sb2": {"isomer_shift_mm_per_s": 0.95, "quadrupole_coupling_mm_per_s": 1.5, "Vzz_1e21_V_per_m2": -3.43, "asymmetry": 0.49, "Vzz_axis": "at 61° to its shortest bond (to Zr)"}}, "mean_isomer_shift_mm_per_s": 0.94}, "ground_state": {"method": "r²SCAN+rVV10", "program": "dft", "energy_above_hull_meV_per_atom": 25, "magnetic_order": "none"}, "notes_on_the_results": {"notes": ["By Löwdin's projections, Sb1's valence shell holds 1.61 s and 4.02 p electrons, of which the p orbital along the axis of Vzz holds 1.36 electrons, and the two across it 1.33 each on average; Sb2's valence shell holds 1.60 s and 3.97 p electrons, of which the p orbital along the axis of Vzz holds 1.35 electrons, and the two across it 1.31 each on average. These counts move charge from anions to cations, so they compare only between sites with like neighbours, and to about 0.03 electron. In our tests an imbalance of under 0.2 electron followed the gradient poorly. In a few test crystals an s electron was worth about −19 mm/s of shift, and a p electron +1."]}, "run_times": {"this_property": ["r²SCAN+rVV10 single point with electric field gradients, 2 runs (8 atoms): 23 s (864 k-points) and 36 s (1,760 k-points) on 16 vCPUs (AMD EPYC).", "r²SCAN+rVV10 single point (8 atoms, 384 k-points): 17 s on 16 vCPUs (AMD EPYC).", "Together these used 20 vCPU-minutes."]}}